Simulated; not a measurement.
{"formula": "V5W2Mo", "space_group": "I4/mmm", "property": "electric field gradients and quadrupole couplings", "method": {"name": "r²SCAN", "program": "dft", "known_error": "In our tests on 74 crystals, none a known magnet or with a U, 83 quadrupole couplings lay typically 10% from the measured ones, but small ones can be far off, and in four salts with nearly degenerate d orbitals Fe's Mössbauer splittings were mostly 1.6 to 3 times too large."}, "notes": ["Spin–orbit coupling is left out, which can move the gradients at and beside W. In our tests it moved some heavy elements' by next to nothing, and Bi's in Bi₂Se₃ by over half.", "The gradients are those of the magnetic state, whose order, uneven filling of the orbitals or slight distortion can give a site a gradient or an asymmetry that the structure's symmetry forbids. An NQR line leaves out the hyperfine field of that order, which would split it.", "The remaining notes are on the crystal's structure and ground state.", "r²SCAN can give a metal moments that are too large, or that the real one lacks, and can choose the wrong order."], "caution": "Some of these results are doubtful; see the notes after them.", "structure": {"cell": {"a": 4.311, "c": 12.164}, "sites": [["V", "2a", 0, 0, 0], ["V", "8g", 0, 0.5, 0.1236], ["W", "4e", 0, 0, 0.2469], ["Mo", "2b", 0, 0, 0.5]], "relaxed_in": "r²SCAN", "starting_structure": "a calculated one from the Alexandria database"}, "values": {"sites": null}, "ground_state": {"method": "r²SCAN", "program": "dft", "energy_above_hull_meV_per_atom": 10, "magnetic_order": "antiferromagnetic", "kind_of_order_is_decided_in_this_method": false}, "notes_on_the_results": {"notes": ["The gradients are for atoms at rest. Vzz is the tensor's principal value of largest size, in 10²¹ V/m², and η its asymmetry. C_Q is the size of eQVzz/h, for ⁵¹V, which has spin 7/2 and Q = −52 mb (Stone, IAEA, INDC(NDS)-0833, 2021). A site's number counts its element's sites in the structure's order. None is given as a value, since a gradient at V didn't settle.", "At V1, Vzz = −0.40 at 47° to its shortest bond (to V) and η = 0.21, so ⁵¹V has C_Q = 0.497 MHz and its highest NQR line at 0.106 MHz. A coarser mesh of k-points changes it by 11%.", "The gradient at V2 didn't settle, since its Vzz of about −0.12 changes by 0.06 on a coarser mesh of k-points.", "By Löwdin's projections, V1's d orbitals hold 3.94 electrons, and dxy + dx²−y² − (dxz + dyz)/2 − dz² is +0.01, with z along the axis of Vzz. These counts move charge from anions to cations, so they compare only between sites with like neighbours, and to about 0.03 electron. A positive imbalance makes Vzz more positive, but uneven p orbitals, which aren't counted, often outweigh it.", "Vzz at other sites: W +0.52, Mo +0.33. Vzz at W and Mo is unsure, since it changes much with the k-points.", "At another element's site that isn't called unsure, a coarser mesh of k-points may change the gradient by up to a quarter, or by 0.04 × 10²¹ V/m² where it is small.", "The remaining notes are on the crystal's structure and ground state.", "The magnetic order is undecided, since the lowest states are too close to rank with confidence.", "In its magnetic order, a distortion strains the crystal by up to 0.3%, which is averaged out in the structure that is given."]}, "run_times": {"this_property": ["r²SCAN single point with electric field gradients, 2 runs (16 atoms, spin-polarised): 93 s (450 k-points) and 3.0 min (972 k-points) on 16 vCPUs (AMD EPYC).", "r²SCAN single point (16 atoms, 400 k-points, spin-polarised): 86 s on 16 vCPUs (AMD EPYC).", "Together these used 96 vCPU-minutes."]}}